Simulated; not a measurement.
{"formula": "Sc2TeSe2", "space_group": "Immm", "property": "point defect", "of": {"defect": "N on Se's site"}, "method": {"name": "r²SCAN+rVV10 supercell at one k-point, searched from several starting structures in PBEsol, corrected for its size, and set against HSE06's band edges", "program": "VASP 6.6.1, with our DFT code for the band edges and the permittivity, and pydefect 0.10.1 for the correction", "known_error": "Twenty-four acceptors' levels were 0.26 eV from measured ones on average, and mostly too deep; formation energies were 0.5 eV off for Schottky and Frenkel pairs, nearly all in halides, and a like calculation of neutral oxygen vacancies was 0.8 eV off."}, "notes": ["Charges from +1 to −1 were calculated, in a supercell of 50 atoms whose images lie 11.4 Å apart. There, at one mean-value k-point, away from Γ, VASP relaxed ten defect structures with PBEsol, and then, with r²SCAN+rVV10, the best at each charge that the defect held. A relaxation stops, often at its first step in the second functional, once it is predicted to gain under 4 meV more in the first or 8 meV in the second, and that gain is counted. One that runs out of steps may have up to 50 meV left. The size correction (after Kumagai and Oba) uses a static permittivity of 17 to 25 by axis.", "N₂ is taken as no richer than at 1000 K and 1 bar, and all else is at 0 K.", "Only the nearest neighbours are listed, so longer bonds may be left out.", "The remaining notes are on the crystal's structure and ground state.", "Without spin–orbit coupling, a narrow gap in r²SCAN+rVV10 of a compound of Sb, Te, Hg or Tl can be too wide as well as too narrow.", "With spin–orbit coupling a gap in r²SCAN+rVV10 is usually too narrow, so it needn't be nearer the real one than the gap without."], "caution": "Some of these results are doubtful; see the notes after them.", "values": {"host_band_gap_eV": 1.34, "stable_charges": [0, -1], "transition_levels": [{"charges": "0/-1", "above_valence_band_eV": 0.01, "below_conduction_band_eV": 1.33, "kind": "shallow acceptor"}], "formation_energy_with_fermi_level_at_valence_band_top_eV": {"0": 1.6, "-1": 1.61}, "formation_energy_with_fermi_level_in_mid_gap_eV": 0.94, "growth_for_these_energies": {"favours_the_defect": "most", "chemical_potentials_from_elements_at_0_K_eV": {"N": -1.03, "Se": -0.97}, "in_equilibrium_with": ["the phases into which the crystal would decompose, in its place", "N₂ gas at 1000 K and 1 bar", "solid Sc₂Se₃ from the Materials Project", "solid ScN from the Materials Project"]}}, "structure": {"cell": {"a": 3.96, "b": 5.354, "c": 12.522}, "sites": [["Sc", "4i", 0, 0, 0.1687], ["Te", "2b", 0, 0.5, 0.5], ["Se", "4j", 0.5, 0, 0.3142]], "relaxed_in": "r²SCAN+rVV10", "starting_structure": "a calculated one, made by putting other elements into a structure from the Materials Project or the Crystallography Open Database and relaxing it with the learned potential PET-OMat"}, "ground_state": {"method": "r²SCAN+rVV10", "program": "our DFT code", "energy_above_hull_meV_per_atom": 33, "magnetic_order": "none"}, "notes_on_the_results": {"notes": ["Aligned by the mean electrostatic potential, HSE06's valence-band top lies 0.16 eV below r²SCAN+rVV10's, and its conduction-band bottom 0.26 eV above r²SCAN+rVV10's, whose gap is 0.91 eV with the supercell's settings. These values leave out spin–orbit coupling, which narrows the ground state's gap by 0.15 eV. Unless it is said below, a deep level stays put while those edges move, so its depth changes by that edge's shift.", "The level (0/−1) is shallow: no deeper state of its hole was found by a search that began in PBEsol, and a hydrogen-like model with a calculated band mass of 0.27 free-electron masses binds it by under 0.01 eV.", "At a charge of −1, it has 4 Sc at 2.11 to 2.17 Å, where Se had 4 Sc at 2.69 Å, and lies 0.5 Å off the site, and 2 Sc atoms have moved 0.7 Å towards the defect's site.", "These energies put the crystal 33 meV per atom above its competing phases of other formulas, so it is taken as level with them, which narrows the chemical potentials' range or fixes them.", "With the Fermi level at the valence-band top, the formation energy is 3.42 eV at a charge of +1. By these runs that charge is never stable, and in a larger cell the defect may not keep it."]}, "run_times": {"this_property": ["Our DFT code, r²SCAN single point, 2 runs (5 atoms): 7 s (72 k-points) and 12 s (320 k-points) on 4 vCPUs (AMD EPYC).", "Our DFT code, r²SCAN single point with band energies, 2 runs (5 atoms, 72 k-points): 8 s (bands at 28 k-points) and 10 s (bands at 78 k-points) on 4 vCPUs (AMD EPYC).", "Our DFT code, HSE06 single point with band energies (5 atoms, 135 k-points, bands at 6 k-points): 76 s on 16 vCPUs (AMD EPYC).", "Our DFT code, r²SCAN single point with band energies (5 atoms, 144 k-points, bands at 4 k-points): 7 s on 4 vCPUs (AMD EPYC).", "Our DFT code, r²SCAN DFPT Γ-point phonons, permittivity and Born charges with their ground state (5 atoms, 135 k-points, further k-points of its own for the field's response): 27 s on 16 vCPUs (AMD EPYC).", "pydefect, finite-size charge corrections, 9 runs: 2 to 4 s each on 4 vCPUs (AMD EPYC), summing to 25 s.", "Its runs, timed or not, include those on the perfect crystal, and any on an element, but not those behind its hull of competing phases."]}}